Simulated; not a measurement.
{"formula": "Ni5PdAl6", "space_group": "Cmmm", "property": "plasma frequency and Fermi velocity", "method": {"name": "r²SCAN", "program": "The DFT code and BoltzTraP2 26.3.1", "known_error": "In our tests on 28 metals, its plasma frequencies missed the measured ones by 13% in the median and were mostly too high, most of all in the magnets Fe and FeSn, at 1.7 and 2.6 times the measured."}, "notes": ["BoltzTraP2 interpolated the bands from 1632 irreducible k-points. The sums over the Fermi surface are at 300 K, without spin–orbit coupling. The plasma frequency is Drude's, unscreened. All electrons are taken to have one mean free path λ, which isn't calculated. Correlations that make electrons heavier are left out."], "structure": {"cell": {"a": 4.094, "b": 12.289, "c": 5.81}, "sites": [["Ni", "2a", 0, 0, 0], ["Ni", "4i", 0, 0.3351, 0], ["Ni", "4j", 0, 0.333, 0.5], ["Pd", "2d", 0, 0, 0.5], ["Al", "4l", 0, 0.5, 0.2396], ["Al", "8n", 0, 0.1708, 0.2448]], "relaxed_in": "r²SCAN", "starting_structure": "a calculated one from the Alexandria database"}, "values": {"plasma_frequency_eV": 6.61, "rms_fermi_velocity_1e5_m_per_s": 7.33, "resistivity_times_mean_free_path_1e-16_ohm_m2": 8.51, "lowest_plasma_frequency_eV": 6.56, "highest_plasma_frequency_eV": 6.69, "resistivity_times_mean_free_path_along_best_axis_1e-16_ohm_m2": 8.4, "resistivity_times_mean_free_path_along_worst_axis_1e-16_ohm_m2": 8.63}, "ground_state": {"method": "r²SCAN", "program": "dft", "energy_above_hull_meV_per_atom": 23, "magnetic_order": "none"}, "notes_on_the_results": {"notes": ["The plasma frequency is 6.69 eV along a, 6.58 along b and 6.56 along c, with a root mean square of 6.61. On their own k-mesh, these sums have 0.38 states per eV and atom at the Fermi level.", "The resistivity times λ is 8.40 × 10⁻¹⁶ Ω m² along a, 8.49 along b and 8.63 along c, with a harmonic mean of 8.51."]}, "run_times": {"this_property": ["r²SCAN single point with band energies, 8 runs (12 atoms, 320 k-points): from 9 s (bands at 99 k-points) to 20 s (bands at 816 k-points) on 16 vCPUs (AMD EPYC), summing to 1.8 min.", "BoltzTraP2, band interpolation and Boltzmann transport, 4 runs (12 atoms, 7 bands): from 11 s (99 irreducible k-points) to 25 s (1,632 irreducible k-points) on 4 vCPUs (AMD EPYC), summing to 61 s.", "Together these used 33 vCPU-minutes."]}}